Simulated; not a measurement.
{"formula": "CuMnRhO6", "space_group": "C2/c", "property": "Bader charges", "method": {"name": "r²SCAN+U (U = 3 eV on Cu and 1.7 eV on Mn), with Bader's analysis of the density", "program": "our DFT code", "known_error": "In our tests on over 100 crystals, our DFT code's and VASP's mean charges of an element differed by 0.01 e in the median, and by about 0.3 e at most, in perchlorates, where our DFT code's match a calculation with all the electrons."}, "notes": ["Sites are numbered by element in the order of the structure's list, and are given only where an element's atoms differ by 0.05 e or more.", "A Bader charge is not an oxidation state: in a salt it's usually smaller, and in an alloy it also counts how the atoms share the space.", "Our own script averages the atoms' charges, and gives any maximum of the density on a bond between two like atoms of a non-metal or metalloid to those atoms.", "The remaining notes are on the crystal's structure and ground state.", "r²SCAN+U can choose the wrong magnetic order, or give one to a crystal that really has none.", "Where Cu is beyond divalent, the gap and the moments can be false: r²SCAN with a U gave both to LaCuO₃, whose films are paramagnetic metals (Wang et al., arXiv:2504.07369, 2025).", "With a U, an order of the d orbitals can distort a crystal far more than it really does."], "caution": "The crystal's structure or ground state is in some doubt; see the notes after the results.", "structure": {"cell": {"a": 5.051, "b": 8.37, "c": 8.664, "beta": 94.59}, "sites": [["Cu", "4a", 0, 0, 0], ["Mn", "4e", 0, 0.329, 0.25], ["Rh", "4e", 0, 0.666, 0.25], ["O", "8f", 0.125, 0.4953, 0.1316], ["O", "8f", 0.1554, 0.173, 0.1293], ["O", "8f", 0.1688, 0.1743, 0.6311]], "relaxed_in": "r²SCAN+U (U = 3 eV on Cu and 1.7 eV on Mn)", "starting_structure": "a calculated one from the Alexandria database"}, "values": {"mean_charges_e": {"Cu": 1.36, "Mn": 2.02, "Rh": 1.9, "O": -0.88}, "charges_of_unlike_sites_e": {"O1": -0.8, "O2": -0.93, "O3": -0.91}, "mean_basin_volumes_Å3": {"Cu": 8.9, "Mn": 6.5, "Rh": 9.8, "O": 11.0}}, "ground_state": {"method": "r²SCAN+U", "program": "our DFT code", "energy_above_hull_meV_per_atom": 145, "magnetic_order": "antiferromagnetic"}, "notes_on_the_results": {"notes": ["The remaining notes are on the crystal's structure and ground state.", "The crystal's relaxation began in space group P-31c with 18 atoms in the primitive cell, and didn't keep that symmetry.", "The crystal has moments on Rh, which has no U, and in our tests on such compounds so narrow a gap in r²SCAN+U was typically a seventh of HSE06's.", "The ground state leaves out spin–orbit coupling, which is strong on Rh, and can change or remove the moments, and with them the order and any gap."]}, "run_times": {"this_property": ["Our DFT code, r²SCAN+U single point with Bader charges (36 atoms, 108 k-points, spin-polarised): 59 s on 16 vCPUs (AMD EPYC)."]}}